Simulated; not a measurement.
{"formula": "C8H10MnN12", "space_group": "P-1", "property": "relaxed structure and formation energy", "method": {"name": "r²SCAN+rVV10", "program": "dft", "known_error": "On molecular and organic crystals with hydrogen in our tests, none with a Hubbard U, it put 14 formation energies 0.1 eV per atom below their measured enthalpies, and made volumes 5% too small, on average. Its competing phases and elements may have used any of our builds. Put on one zero, their energies agreed within 0.13 meV per atom in nine of ten, but about one magnetic run in fifty ended in another state."}, "notes": ["The hull is built from a list of measured and predicted phases of these elements, in the same method. Most of those were relaxed by a learned potential and then loosely by DFT, which in a few left the potential's cell as it was.", "In our tests the cohesive energies of 22 transition metals missed by 0.4 eV per atom on average, and a compound carries its elements' errors in proportion.", "The formation energy leaves out zero-point energy, which matters with so much hydrogen, and in our tests those of compounds rich in N–H bonds lay 0.06 to 0.19 eV per atom below their measured enthalpies.", "An organic compound can lie far above the hull and still keep, since its bonds change only over high barriers.", "The groups are judged by their atoms' distances, and leave out bonds to metals.", "A label such as C1 counts that element's sites, in the structure's order.", "Our list of phases has no other structure of this formula, so none was compared.", "r²SCAN makes azides too stable beside N₂. In our tests without dispersion, 11 metal azides all came out below their measured formation enthalpies (Gray and Waddington, 1956, Proc. R. Soc. Lond. A 235, 106), by 0.5 to 1.1 eV for each N₃ group. So an azide can seem stable though the real one would release energy by giving off N₂.", "Without a U, the gap in r²SCAN+rVV10 of a compound with moments on an open d shell can be several times too narrow.", "r²SCAN+rVV10 can choose the wrong magnetic order, or give one to a crystal that really has none."], "caution": "Some of these results are doubtful; see the notes after them.", "structure": {"cell": {"a": 3.43, "b": 7.633, "c": 12.36, "alpha": 102.11, "beta": 97.06, "gamma": 97.99}, "sites": [["Mn", "1a", 0, 0, 0], ["C", "2i", 0.0245, 0.2989, 0.2138], ["C", "2i", 0.0487, 0.3871, 0.3281], ["C", "2i", 0.1853, 0.0431, 0.265], ["C", "2i", 0.2115, 0.1305, 0.376], ["N", "2i", 0.02, 0.4411, 0.6434], ["N", "2i", 0.0908, 0.1308, 0.1838], ["N", "2i", 0.1444, 0.3001, 0.4088], ["N", "2i", 0.4597, 0.8297, 0.0286], ["N", "2i", 0.4654, 0.3858, 0.8628], ["N", "2i", 0.4952, 0.7194, 0.0837], ["H", "2i", 0.0549, 0.6317, 0.8515], ["H", "2i", 0.07, 0.3938, 0.5632], ["H", "2i", 0.1601, 0.3931, 0.7053], ["H", "2i", 0.2396, 0.9051, 0.2404], ["H", "2i", 0.2883, 0.061, 0.4419]], "relaxed_in": "r²SCAN+rVV10", "before_relaxation": {"source": "a measured one from the Crystallography Open Database", "space_group": "P-1", "cell": {"a": 3.475, "b": 7.743, "c": 12.428, "alpha": 101.48, "beta": 96.04, "gamma": 96.73}, "sites": [["Mn", "1a", 0, 0, 0], ["C", "2i", 0.0074, 0.2945, 0.2136], ["C", "2i", 0.0274, 0.3803, 0.3265], ["C", "2i", 0.1728, 0.0423, 0.2651], ["C", "2i", 0.1975, 0.1276, 0.3741], ["N", "2i", 0.0422, 0.4507, 0.6461], ["N", "2i", 0.0757, 0.1288, 0.1833], ["N", "2i", 0.1253, 0.2946, 0.4068], ["N", "2i", 0.4632, 0.8312, 0.0285], ["N", "2i", 0.4815, 0.3852, 0.8634], ["N", "2i", 0.4901, 0.7197, 0.0838], ["H", "2i", 0.0581, 0.6434, 0.8409], ["H", "2i", 0.082, 0.406, 0.582], ["H", "2i", 0.15, 0.411, 0.693], ["H", "2i", 0.2229, 0.9254, 0.2469], ["H", "2i", 0.2665, 0.0652, 0.4281]]}}, "values": {"formation_energy_eV_per_atom": 0.012, "energy_above_hull_meV_per_atom": 242, "cohesive_energy_eV_per_atom": 4.7, "band_gap_eV": 1.29, "gap_is_direct": false, "least_direct_gap_eV": 1.61, "density_g_per_cm3": 1.77, "volume_Å3_per_atom": 9.98, "magnetic_order": "ferromagnetic", "kind_of_order_is_decided_in_this_method": false, "net_moment_μB_per_formula_unit": 5.0, "covalent_groups_of_non_metals_per_formula_unit": {"C4H5N3": 2, "N3": 2}, "dimensions_of_bonding": 1, "is_polar": false, "nearest_neighbours_Å": {"N–H": 1.01, "C–H": 1.08, "N–N": 1.15, "C–N": 1.32, "Mn–N": 2.22}, "neighbours": {"Mn": "6 N (4 at 2.22 and 2 at 2.25 Å) [MnN₆ octahedron, angles 79 to 101°; 2 more N at 3.00 Å]", "C1, C3 and C4": "1 H at 1.08 to 1.09 Å, 1 N at 1.32 to 1.35 Å and 1 C at 1.38 to 1.42 Å (N–C–C 120 to 123°)", "C2": "2 N at 1.34 and 1.35 Å and 1 C at 1.42 Å", "N1": "2 H at 1.01 and 1.03 Å (118° apart) and 1 C at 1.35 Å", "N2": "2 C at 1.32 and 1.35 Å (118° apart) and 1 Mn at 2.25 Å", "N3": "2 C at 1.33 and 1.34 Å (117° apart)", "N4": "1 N at 1.20 Å and 2 Mn at 2.22 Å", "N5": "1 N at 1.15 Å", "N6": "2 N at 1.15 and 1.20 Å (179° apart)", "H1, H4 and H5": "1 C at 1.08 to 1.09 Å", "H2": "1 N at 1.03 Å, facing 1 N at 1.95 Å (N–H···N 178°)", "H3": "1 N at 1.01 Å, facing 1 N at 2.11 Å (N–H···N 161°)"}, "shortest_distances_of_other_pairs_Å": {"Mn–Mn": 3.43}, "lowest_mixture_of_other_formulas": [{"formula": "C3H6N6", "space_group": "P2_1/c", "share_of_atoms": 0.806, "formation_energy_eV_per_atom": -0.23}, {"formula": "C", "share_of_atoms": 0.097}, {"formula": "MnN", "space_group": "Fm-3m", "share_of_atoms": 0.065, "formation_energy_eV_per_atom": -0.664, "structure_is_from": "the Materials Project"}, {"formula": "N2", "space_group": "P4_2/mnm", "share_of_atoms": 0.032, "formation_energy_eV_per_atom": -0.047, "structure_is_from": "the Materials Project"}], "energy_above_that_mixture_meV_per_atom": 242}, "measured": ["Measured at 100 K: a = 3.475 Å, b = 7.743 Å, c = 12.428 Å, α = 101.48°, β = 96.04° and γ = 96.73° (Mautner et al., Dalton transactions, 2015; COD 7036618). The relaxed volume is 4.1% smaller. In the measured cell, the relaxed fractional coordinates put every atom but H within 0.10 Å of its measured place, and every H within 0.24 Å. A measured place of H is often rough, above all where it was found with X-rays, which hardly see H and put it too near the atom that it is bonded to.", "Measured: volume 10.41 Å³/atom (100 K, diffraction)."], "notes_on_the_results": {"notes": ["DFT reaches this structure both by itself and after a learned potential has taken the relaxation's first steps. No distortion of lower symmetry was looked for, except any that an order of spins or orbitals brings, so the crystal may be unstable against one.", "Another state ties with parallel spins, which are shown by convention.", "Through its 6 N, Mn shares edges with 2 Mn. That count leaves out C.", "The strongest bonds, judged by their lengths, form chains, and the shortest contact between those is N–H at 1.95 Å. Between atoms other than H it is N–N at 2.98 Å.", "The formation energy is relative to antiferromagnetic δ-Mn (lower in r²SCAN+rVV10 than its usual form), graphite, N₂ molecules and H₂ molecules.", "The magnetic order is undecided, since the lowest states are too close to rank with confidence.", "The band gap runs from the top of the valence bands at the zone-boundary point k = (0, 0.5, −0.5) in the majority spin to the bottom of the conduction bands at the zone-boundary point k = (0.5, 0, −0.5) in the other. The least direct gap within one spin lies at the zone-boundary point k = (0.5, 0, 0). Here k is in the reciprocal axes of the conventional cell."]}, "run_times": {"relaxation_and_ground_state": ["The learned potential PET-OMat, first guess at the structure, which DFT may not use (31 atoms): 20 s on 4 vCPUs (AMD EPYC).", "r²SCAN+rVV10 single point, 20 runs (spin-polarised): from 7 s (31 atoms, 42 k-points, light settings) to 25 s (124 atoms, 12 k-points, light settings) on 16 vCPUs (AMD EPYC), summing to 3.9 min.", "r²SCAN+rVV10 relaxation, 5 runs (spin-polarised): from 17 s (31 atoms, 64 k-points, 2 steps) to 69 s (31 atoms, 72 k-points, 15 steps) on 16 vCPUs (AMD EPYC), summing to 3.0 min.", "r²SCAN+rVV10 single point with band energies, 2 runs (31 atoms, 144 k-points, spin-polarised): 26 s (bands at 52 k-points) and 41 s (bands at 141 k-points) on 16 vCPUs (AMD EPYC).", "r²SCAN+rVV10 single point, 2 runs (31 atoms, 144 k-points, spin-polarised): 31 to 45 s each on 16 vCPUs (AMD EPYC).", "Together these used 2.5 vCPU-hours."]}}